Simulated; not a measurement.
{"formula": "Ag6ZnGa", "space_group": "P-1", "property": "electric field gradients and quadrupole couplings", "method": {"name": "r²SCAN", "program": "dft", "known_error": "In our tests on 74 crystals, 83 quadrupole couplings of various elements lay typically 10% from the measured ones, and within 25% four times in five, though small ones can be far off."}, "notes": ["The gradients are for atoms at rest. Vzz is the tensor's principal value of largest size. A coupling is the size of eQVzz/h, for the isotope's tabulated quadrupole moment Q (Stone, IAEA, INDC(NDS)-0833, 2021). A site's number counts its element's sites in the structure's order.", "The remaining notes are on the crystal's structure and ground state.", "The crystal's structure is within 0.1 Å of space group R-3."], "caution": "Some of these results are doubtful; see the notes after them.", "values": {"sites": {"Ag1": {"Vzz_1e21_V_per_m2": 2.85, "asymmetry": 0.45}, "Ag2": {"Vzz_1e21_V_per_m2": 2.72, "asymmetry": 0.62}, "Ag3": {"Vzz_1e21_V_per_m2": 2.86, "asymmetry": 0.54}, "Zn": {"Vzz_1e21_V_per_m2": 5.71, "asymmetry": 0.02, "isotope": "67Zn", "quadrupole_coupling_size_MHz": 16.8, "highest_NQR_line_MHz": 5.05}, "Ga": {"Vzz_1e21_V_per_m2": 8.7, "asymmetry": 0.03, "Vzz_axis": "at 74° to its shortest bond (to Ag)", "isotope": "69Ga", "quadrupole_coupling_size_MHz": 36.0, "highest_NQR_line_MHz": 18.0}}}, "structure": {"cell": {"a": 5.193, "b": 5.234, "c": 5.209, "alpha": 92.95, "beta": 92.95, "gamma": 92.85}, "sites": [["Ag", "2i", 0.0624, 0.7509, 0.4367], ["Ag", "2i", 0.249, 0.5656, 0.9359], ["Ag", "2i", 0.4366, 0.0643, 0.7509], ["Zn", "1a", 0, 0, 0], ["Ga", "1h", 0.5, 0.5, 0.5]], "relaxed_in": "r²SCAN", "starting_structure": "a calculated one from the Alexandria database"}, "ground_state": {"method": "r²SCAN", "program": "dft", "energy_above_hull_meV_per_atom": 83, "magnetic_order": "none"}, "notes_on_the_results": {"notes": ["By Löwdin's projections, Ga's p orbital along the axis of Vzz holds 0.79 electrons, and the two across it 0.96 each on average. These counts move charge from anions to cations, so they compare only between sites with like neighbours, and to about 0.03 electron. In our tests an imbalance of under 0.2 electron followed the gradient poorly.", "At Ag1, Ag2, Ag3 and Zn, a coarser mesh of k-points may change the gradient by up to a quarter, or by 0.04 × 10²¹ V/m² where it is small."]}, "run_times": {"this_property": ["r²SCAN single point with electric field gradients, 2 runs (8 atoms): 31 s (1,400 k-points) and 2.8 min (2,992 k-points) on 16 vCPUs.", "r²SCAN single point (8 atoms, 640 k-points): 23 s on 16 vCPUs (AMD EPYC).", "Together these used 59 vCPU-minutes."]}}